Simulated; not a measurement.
{"formula": "La3PdAg3", "space_group": "Imm2", "property": "Bader charges", "method": {"name": "r²SCAN, with Bader's analysis of the density", "program": "our DFT code", "known_error": "In our tests on over 100 crystals, our DFT code's and VASP's mean charges of an element differed by 0.01 e in the median, and by about 0.3 e at most, in perchlorates, where our DFT code's match a calculation with all the electrons."}, "notes": ["Sites are numbered by element in the order of the structure's list, and are given only where an element's atoms differ by 0.05 e or more.", "A Bader charge is not an oxidation state: in a salt it's usually smaller, and in an alloy it also counts how the atoms share the space.", "Our own script averages the atoms' charges, and gives any maximum of the density on a bond between two like atoms of a non-metal or metalloid to those atoms.", "Electrons between the atoms, as in an electride, count as an atom's unless the density has a maximum there."], "values": {"mean_charges_e": {"La": 1.38, "Pd": -1.1, "Ag": -1.01}, "charges_of_unlike_sites_e": {"La1": 1.29, "La2": 1.29, "La3": 1.55, "Ag1": -1.11, "Ag2": -1.14, "Ag3": -0.78}, "mean_basin_volumes_Å3": {"La": 25.5, "Pd": 24.9, "Ag": 28.6}}, "structure": {"cell": {"a": 3.918, "b": 4.766, "c": 20.053}, "sites": [["La", "2a", 0, 0, 0], ["La", "2a", 0, 0, 0.3633], ["La", "2b", 0, 0.5, 0.1705], ["Pd", "2b", 0, 0.5, 0.6078], ["Ag", "2a", 0, 0, 0.5332], ["Ag", "2a", 0, 0, 0.8193], ["Ag", "2b", 0, 0.5, 0.7414]], "relaxed_in": "r²SCAN", "starting_structure": "a calculated one from the Alexandria database"}, "ground_state": {"method": "r²SCAN", "program": "our DFT code", "energy_above_hull_meV_per_atom": 46, "magnetic_order": "none"}, "run_times": {"this_property": ["Our DFT code, r²SCAN single point with Bader charges (7 atoms, 480 k-points): 69 s on 4 vCPUs (Intel Xeon)."]}}